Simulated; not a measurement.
{"formula": "V2Ni9Cu", "space_group": "P4/mmm", "property": "orbital make-up of the electronic states", "method": {"name": "r²SCAN, with Löwdin's projections of the states", "program": "our DFT code", "known_error": "In our tests on 61 crystals, our DFT code and VASP agreed within 0.05 eV on a centre and 1 point on a share nine times in ten, but another choice of orbitals often changes a share by 10 to 60% of itself, and typically moves a centre by 0.1 eV, or by 0.3 for an early metal's d and 0.7 for a metal's p."}, "notes": ["Our DFT code projects the states on free atoms' orbitals, made orthogonal by Löwdin's method, and our own script averages over energy, so counts and shares are approximate.", "A shell's centre is the mean energy of the middle 80% of its filled states, over all its element's atoms, and its marks are the means around their 10% and 90% points. Its count includes its share of the bonds, so a formally empty shell has one too.", "Energies are from the Fermi level, and states are counted down to −12 eV, or −17 for V 3d. A shell may have gaps between its marks, so its centre is a mean and needn't be a level. Weight in a distant band can pull a mark far out, and the centre too.", "Densities of states are of both spins, and are converged to about 5%, except beside narrow peaks and in dips. Those at the Fermi level are averaged over about 0.1 eV, so beside a steep edge they take in its tail.", "The rest of the states lies in shells that aren't named, such as most elements' outer s, or in no orbital, as between the atoms. Most metals' empty p shells aren't projected on, so their neighbours' counts and shares take in part of that weight."], "caution": "The crystal's structure or ground state is in some doubt; see the notes after the results.", "values": {"filled_shells": {"V 3d": {"electrons_per_atom": 3.9, "centre_eV": -2.89, "lower_mark_eV": -4.9, "upper_mark_eV": -0.9}, "Ni 3d": {"electrons_per_atom": 8.8, "centre_eV": -2.2, "lower_mark_eV": -4.1, "upper_mark_eV": -0.6}, "Cu 3d": {"electrons_per_atom": 9.7, "centre_eV": -2.77, "lower_mark_eV": -4.3, "upper_mark_eV": -1.0}}, "states_at_the_fermi_level_per_eV_per_atom": 0.51, "mean_states_per_eV_per_atom_in_ranges_from_the_fermi_level": {"−1.5 to 0 eV": 1.66, "−0.3 to 0 eV": 0.98, "0 to 0.3 eV": 0.28, "0 to 1.5 eV": 1.02}, "shares_at_the_fermi_level_percent": {"Ni 3d": 75, "V 3d": 12, "Cu 3d": 5, "the rest": 9}, "states_at_the_fermi_level_per_eV_per_atom_of_its_element": {"V 3d": 0.35, "Ni 3d": 0.51, "Cu 3d": 0.31}}, "structure": {"cell": {"a": 3.513, "c": 10.486}, "sites": [["V", "2g", 0, 0, 0.326], ["Ni", "1c", 0.5, 0.5, 0], ["Ni", "2e", 0, 0.5, 0.5], ["Ni", "2h", 0.5, 0.5, 0.3355], ["Ni", "4i", 0, 0.5, 0.17], ["Cu", "1a", 0, 0, 0]], "relaxed_in": "r²SCAN", "starting_structure": "a calculated one from the Alexandria database"}, "ground_state": {"method": "r²SCAN", "program": "our DFT code", "energy_above_hull_meV_per_atom": 10, "magnetic_order": "ferromagnetic"}, "notes_on_the_results": {"notes": ["Within 1.5 eV of the Fermi level the density of states, per eV and atom and averaged over about 0.1 eV, is highest (2.31) at the lower end of that range. Within 1.5 eV of the Fermi level it is lowest (0.25) at +0.20 eV.", "The remaining notes are on the crystal's structure and ground state.", "DFT often gives a metal weak moments that the real one lacks, so this one's may not be real."]}, "run_times": {"this_property": ["Our DFT code, r²SCAN single point with density of states (12 atoms, 400 k-points, 2,527-point k-mesh for the density of states, spin-polarised): 76 s on 16 vCPUs (AMD EPYC)."]}}